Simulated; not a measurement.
{"formula": "Cs3As2Cl9", "space_group": "P-3m1", "property": "Bader charges", "method": {"name": "r²SCAN+rVV10, with Bader's analysis of the density", "program": "our DFT code", "known_error": "In our tests on over 100 crystals, our DFT code's and VASP's mean charges of an element differed by 0.01 e in the median, and by about 0.3 e at most, in perchlorates, where our DFT code's match a calculation with all the electrons."}, "notes": ["Sites are numbered by element in the order of the structure's list, and are given only where an element's atoms differ by 0.05 e or more.", "A Bader charge is not an oxidation state: in a salt it's usually smaller, and in an alloy it also counts how the atoms share the space.", "Our own script averages the atoms' charges, and gives any maximum of the density on a bond between two like atoms of a non-metal or metalloid to those atoms.", "The remaining notes are on the crystal's structure and ground state.", "The gap of a halide in r²SCAN+rVV10 is typically 25 to 35% too narrow, by our tests."], "values": {"mean_charges_e": {"Cs": 0.88, "As": 1.36, "Cl": -0.6}, "charges_of_unlike_sites_e": {"Cl1": -0.65, "Cl2": -0.57}, "mean_basin_volumes_Å3": {"Cs": 36.1, "As": 14.0, "Cl": 30.6}}, "structure": {"cell": {"a": 7.311, "c": 8.918}, "sites": [["Cs", "1a", 0, 0, 0], ["Cs", "2d", "1/3", "2/3", 0.3239], ["As", "2d", "1/3", "2/3", 0.8124], ["Cl", "3e", 0.5, 0, 0], ["Cl", "6i", 0.1782, 0.8218, 0.6697]], "relaxed_in": "r²SCAN+rVV10", "starting_structure": "a calculated one from the Materials Project"}, "ground_state": {"method": "r²SCAN+rVV10", "program": "our DFT code", "energy_above_hull_meV_per_atom": 0, "magnetic_order": "none"}, "notes_on_the_results": {"notes": ["The remaining notes are on the crystal's structure and ground state.", "The crystal's relaxation began in space group P321 with 14 atoms in the primitive cell, and ended within 0.03 Å of the higher symmetry of space group P-3m1."]}, "run_times": {"this_property": ["Our DFT code, r²SCAN+rVV10 single point with Bader charges (14 atoms, 5×5×5 k-mesh): 21 s on 4 vCPUs (AMD EPYC)."]}}